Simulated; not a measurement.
{"formula": "Zr2Rh2BiSb", "space_group": "Pm", "property": "spin–orbit splittings at the band edges", "method": {"name": "r²SCAN with spin–orbit coupling", "program": "dft", "known_error": "In our tests on 11 semiconductors with no atom heavier than tellurium, r²SCAN's split-off energies were typically 5% under the measured ones (in Carrier and Wei, arXiv:cond-mat/0403409), while its gaps are usually too narrow, and its spin splittings have had only one test against measurement (Sakano et al., arXiv:1205.3005)."}, "notes": ["The bands, and so the gap, were made self-consistent with spin–orbit coupling, with no atom moved.", "Coordinates of k are in the reciprocal axes of the conventional cell."], "caution": "The crystal's structure or ground state is in some doubt; see the notes after the results.", "structure": {"cell": {"a": 11.001, "b": 4.489, "c": 11.008, "beta": 109.49}, "sites": [["Zr", "1a", 0, 0, 0], ["Zr", "1a", 0.2469, 0, 0.751], ["Zr", "1a", 0.4973, 0, 0.5025], ["Zr", "1a", 0.749, 0, 0.2564], ["Zr", "1b", 0.1233, 0.5, 0.3808], ["Zr", "1b", 0.374, 0.5, 0.1274], ["Zr", "1b", 0.6212, 0.5, 0.8754], ["Zr", "1b", 0.8747, 0.5, 0.6269], ["Rh", "1a", 0.002, 0, 0.7516], ["Rh", "1a", 0.2466, 0, 0.5059], ["Rh", "1a", 0.5029, 0, 0.257], ["Rh", "1a", 0.7479, 0, 0.0019], ["Rh", "1b", 0.1245, 0.5, 0.1226], ["Rh", "1b", 0.3694, 0.5, 0.8734], ["Rh", "1b", 0.6183, 0.5, 0.6232], ["Rh", "1b", 0.8742, 0.5, 0.3834], ["Bi", "1a", 0.2483, 0, 0.2532], ["Bi", "1a", 0.4979, 0, 0.0028], ["Bi", "1a", 0.7484, 0, 0.7513], ["Bi", "1b", 0.8741, 0.5, 0.1286], ["Sb", "1a", 0.9983, 0, 0.5031], ["Sb", "1b", 0.1236, 0.5, 0.8762], ["Sb", "1b", 0.3723, 0.5, 0.6271], ["Sb", "1b", 0.6235, 0.5, 0.3784]], "relaxed_in": "r²SCAN", "starting_structure": "a calculated one from the Open Quantum Materials Database"}, "values": {"r²SCAN_gap_without_the_coupling_eV": 1.21, "r²SCAN_gap_with_the_coupling_eV": 1.13, "valence_top_at": "Γ", "conduction_bottom_at": "near k = (0.08, 0.5, −0.08)", "valence_spin_splitting_meV": 0, "valence_spin_splitting_coefficient_α_eV_Å": "under 0.05", "conduction_spin_splitting_meV": 29, "conduction_spin_splitting_coefficient_α_eV_Å": 0.19}, "ground_state": {"method": "r²SCAN", "program": "dft", "energy_above_hull_meV_per_atom": 1, "magnetic_order": "none"}, "notes_on_the_results": {"notes": ["Without the coupling, the valence edge at Γ has three levels within 10 meV. With it, the second pair of levels there lies 9.9 meV lower than the first, and the third 245 meV lower. The closest fit to one threefold level has a split-off energy of 240 meV. That doesn't count as a value, since without the coupling another level lies 607 meV lower, and the coupling here may be strong enough to mingle the two.", "Without the coupling, the conduction edge isn't a threefold level that lies clear of the other bands, so it gets no split-off energy.", "Spins at the valence edge: the band's two branches lie within 1 meV of each other. Near Γ they have no splitting that is linear in k, or one with a coefficient under 0.05 eV Å. The fit gives about 0.031, which is too small to be resolved here.", "Spins at the conduction edge: the next level's spin isn't opposed to the edge's. The edge and the nearest level with an opposed spin lie 29 meV apart. The edge lies 0.058 Å⁻¹ from the zone-boundary point k = (0, 0.5, 0), where time reversal makes them meet, and 5.7 meV lower than the band there. Near that point they part by 2αk, with a linear coefficient α of 0.19 eV Å roughly across [1 0 1] and next to nothing along it. The spins circle round the point at right angles to k, in Rashba's pattern. Their component along any one axis makes up at most 57% of their squared length, with each direction of k weighted by its splitting squared. Rashba's pattern makes up 92% of the spins' squared length, with the same weights.", "The remaining notes are on the crystal's structure and ground state.", "Spin–orbit coupling narrows the gap in r²SCAN little, if at all. In our tests on such compounds of Pb, Bi or Po, that gap was typically 20 to 30% narrower than HSE06's, which may itself be too wide."]}, "run_times": {"this_property": ["r²SCAN+SOC single point with band energies (24 atoms, 24 k-points, with a search for the band edges over many further k-points): 4.5 min on 16 vCPUs (AMD EPYC)."]}}